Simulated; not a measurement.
{"formula": "Sb2O3", "space_group": "Pccn", "property": "vacancy", "of": {"defect": "Sb vacancy", "charge": 0}, "method": {"name": "r²SCAN supercell, relaxed in a fixed cell", "program": "dft", "known_error": "In 25 pure metals the vacancy's energy was 0.3 eV from the measured one on average and up to 1.1 eV off, and five vacancies other than O's in compounds with a gap were 0.2 to 1.1 eV too low; no alloy or metallic compound was checked, and of magnetic compounds only two oxides, whose O vacancies were 0.3 and 0.9 eV too high."}, "notes": ["It is in a supercell of 80 atoms that repeats every 10.9 Å.", "In the compound the chemical potential of Sb is at most its element's, and wherever it is lower, the vacancy costs less by as much.", "Only the neutral defect was calculated, though in a crystal with a gap a charged one may cost less.", "The values leave out spin–orbit coupling.", "The remaining notes are on the crystal's structure and ground state.", "The gap in r²SCAN is typically 20 to 30% too narrow, by our tests."], "caution": "Some of these results are doubtful; see the notes after them.", "values": {"formation_energy_with_its_atom_put_in_its_element_eV": 4.61, "the_same_with_no_atom_moved_eV": 8.1, "element_as": "rhombohedral Sb (space group R-3m)", "change_of_net_moment_muB": 1.0}, "structure": {"cell": {"a": 5.029, "b": 12.519, "c": 5.438}, "sites": [["Sb", "8e", 0.0465, 0.1274, 0.1786], ["O", "4c", 0.25, 0.25, 0.5247], ["O", "8e", 0.152, 0.0592, 0.8567]], "relaxed_in": "r²SCAN", "starting_structure": "a measured one from the Crystallography Open Database"}, "ground_state": {"method": "r²SCAN", "program": "dft", "energy_above_hull_meV_per_atom": 0, "magnetic_order": "none"}, "notes_on_the_results": {"notes": ["Relaxing moves the nearest atoms: 3 O by 0.12 to 1.71 Å outwards. The distances that shorten by 0.4 Å or more, to under 3.6 Å, are 1 O–Sb from 2.55 to 1.89 Å, 4 O–Sb from 2.59 to 2.02 Å, 4 O–Sb from 2.61 to 2.16 Å, 1 O–Sb from 3.97 to 3.24 Å, 1 O–Sb from 4.23 to 3.38 Å, 1 O–Sb from 3.97 to 3.44 Å and 5 more, which may include new bonds. One further Sb atom moves by 1.1 Å.", "The crystal's gap in r²SCAN is 2.66 eV, and the vacancy leaves 1.0 empty states in it, about 0.6 eV above the valence band.", "Many real oxides, nitrides and halides trap a hole on one or two anions beside a cation's vacancy, and a functional without exact exchange tends to spread it. So such a vacancy's empty levels may lie much deeper in the gap, and nothing here shows that it is a shallow acceptor.", "A learned potential (PET-OMat) gave DFT its first guess. It also pushed the atoms around this vacancy to look for other minima, and the lowest that it reached in that way led DFT to a higher form. From the undistorted crystal, DFT reached the same energy. Eight further starting structures for DFT had a new bond between two of the vacancy's anions, or one anion moved into the empty site. Those gave no clearly lower form. Also relaxed: the same site from a pushed guess, 0.79 eV higher (its largest move is O's 0.93 Å and its shortest new contact is O–Sb at 1.88 Å); the same site from a starting structure with an anion in the empty site, 1.28 eV higher (its largest move is O's 1.47 Å and its shortest new contact is O–O at 1.32 Å); the same site from a starting structure with bonded anions, 1.34 eV higher (its largest move is O's 1.11 Å and its shortest new contact is O–O at 1.31 Å); the same site from a starting structure with an anion in the empty site, 1.39 eV higher; the same site from a starting structure with bonded anions, 1.58 eV higher; the same site from a starting structure with bonded anions, 1.79 eV higher; the same site from a starting structure with an anion in the empty site, 4.18 eV higher.", "The remaining notes are on the crystal's structure and ground state.", "The crystal's relaxation moved far from the starting structure."]}, "run_times": {"this_property": ["The learned potential PET-OMat, relaxations of a supercell with a vacancy (79 atoms, 1 defect position): 3.2 min on 16 vCPUs (AMD EPYC).", "r²SCAN relaxation in a fixed cell, 20 runs (6 k-points): from 61 s (80 atoms, 10 steps) to 3.4 min (79 atoms, spin-polarised, 18 steps) on 16 vCPUs (AMD EPYC), summing to 38 min.", "r²SCAN single point, 25 runs: from 37 s (79 atoms, 6 k-points, spin-polarised) to 2.5 min (79 atoms, 3×3×3 k-mesh, spin-polarised) on 16 vCPUs (AMD EPYC), summing to 22 min.", "r²SCAN single point, 2 runs (20 atoms): 14 s (24 k-points) and 26 s (108 k-points) on 4 vCPUs (AMD EPYC).", "Together these used 17 vCPU-hours.", "Its runs, timed or not, include those on the perfect crystal, but not any shared ones behind its element's energy."]}}